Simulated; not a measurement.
{"formula": "ScFe2GaC", "space_group": "Cmcm", "property": "electric field gradients and quadrupole couplings", "method": {"name": "r²SCAN", "program": "dft", "known_error": "In our tests on 74 crystals, none a known magnet or with a U, 83 quadrupole couplings lay typically 10% from the measured ones, but small ones can be far off, and in four salts with nearly degenerate d orbitals Fe's Mössbauer splittings were mostly 1.6 to 3 times too large."}, "notes": ["The gradients are for atoms at rest. Vzz is the tensor's principal value of largest size. A coupling is the size of eQVzz/h, for the isotope's tabulated quadrupole moment Q (Stone, IAEA, INDC(NDS)-0833, 2021).", "The gradients are those of the magnetic state, whose order, uneven filling of the orbitals or slight distortion can give a site a gradient or an asymmetry that the structure's symmetry forbids. Where it makes a site's atoms differ, the largest is given. An NQR line leaves out the hyperfine field of that order, which would split it.", "The remaining notes are on the crystal's structure and ground state.", "r²SCAN puts the magnetic metals Cr, Fe and Co too low in energy beside many of their compounds, so one that has been made can seem unstable, most of all where that element is among its competing phases.", "r²SCAN can give a metal moments that are too large, or that the real one lacks, and can choose the wrong order."], "caution": "Some of these results are doubtful; see the notes after them.", "values": {"sites": {"Sc": {"Vzz_1e21_V_per_m2": 2.38, "asymmetry": 0.16, "isotope": "45Sc", "quadrupole_coupling_size_MHz": 12.7, "highest_NQR_line_MHz": 2.71}, "Fe": {"Vzz_1e21_V_per_m2": -4.14, "asymmetry": 0.82}, "Ga": {"Vzz_1e21_V_per_m2": -7.82, "asymmetry": 0.36, "Vzz_axis": "along c", "isotope": "69Ga", "quadrupole_coupling_size_MHz": 32.3, "highest_NQR_line_MHz": 16.5}, "C": {"Vzz_1e21_V_per_m2": -2.66, "asymmetry": 0.09}}}, "structure": {"cell": {"a": 3.35, "b": 10.898, "c": 7.2}, "sites": [["Sc", "4c", 0, 0.4712, 0.25], ["Fe", "8f", 0, 0.1612, 0.0496], ["Ga", "4c", 0, 0.7445, 0.25], ["C", "4a", 0, 0, 0]], "relaxed_in": "r²SCAN", "starting_structure": "a calculated one from the Alexandria database"}, "ground_state": {"method": "r²SCAN", "program": "dft", "energy_above_hull_meV_per_atom": 103, "magnetic_order": "antiferromagnetic"}, "notes_on_the_results": {"notes": ["By Löwdin's projections, Ga's p orbital along the axis of Vzz holds 1.00 electrons, and the two across it 0.88 each on average. These counts move charge from anions to cations, so they compare only between sites with like neighbours, and to about 0.03 electron. In our tests an imbalance of under 0.2 electron followed the gradient poorly.", "At Sc, Fe and C, a coarser mesh of k-points may change the gradient by up to a quarter, or by 0.04 × 10²¹ V/m² where it is small.", "Where the asymmetry is near 1, Vzz's sign and axis say little."]}, "run_times": {"this_property": ["r²SCAN single point with electric field gradients, 2 runs (20 atoms, spin-polarised): 47 s (330 k-points) and 1.8 min (770 k-points) on 16 vCPUs (AMD EPYC).", "r²SCAN single point (20 atoms, 330 k-points, spin-polarised): 88 s on 16 vCPUs (AMD EPYC).", "Together these used 65 vCPU-minutes."]}}